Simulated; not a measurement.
{"formula": "ZrTiO4", "space_group": "P2/c", "property": "core-level binding energy in X-ray photoemission", "of": {"line": "Ti 2p3/2"}, "method": {"name": "HSE06 without the valence electrons' spin–orbit coupling, with a core electron taken out of one atom in a supercell of 48 atoms, and the valence electrons relaxed (ΔSCF)", "program": "dft", "known_error": "In our tests without moments, this calculation in HSE06 missed 25 measured lines of B to Ti by 0.45 eV on average, mostly on the low side."}, "notes": ["The hole leaves the supercell charged. The DFT code adds 0.46 eV for its periodic images, with the electrons' permittivity of 5.4 to 6.1 that it gives in r²SCAN.", "Counted from the valence band's top, an energy tells as much of that top as of the atom's charge, and a spectrum that is counted from the Fermi level would lie higher.", "The energies are the calculation's own, with no measured line to set their scale. In the supercell, the DFT code's search for a lower state of the electrons was off. Satellites, vibrations and surfaces are left out.", "The remaining notes are on the crystal's structure and ground state.", "In a wide-gap oxide of Ti, V, Nb, Ta, Mo or W, the gap in r²SCAN is typically 0 to 15% below the measured edge of absorption, by our tests."], "structure": {"cell": {"a": 4.901, "b": 5.186, "c": 5.047, "beta": 97.34}, "sites": [["Zr", "2e", 0, 0.237, 0.25], ["Ti", "2f", 0.5, 0.6948, 0.25], ["O", "4g", 0.239, 0.0776, 0.5915], ["O", "4g", 0.2558, 0.4355, 0.9941]], "relaxed_in": "r²SCAN", "starting_structure": "a calculated one from the Alexandria database"}, "values": {"binding_energy_from_the_valence_band_top_eV": 454.97, "counted_from": "the valence band's top"}, "ground_state": {"method": "r²SCAN", "program": "dft", "energy_above_hull_meV_per_atom": 5, "magnetic_order": "none"}, "notes_on_the_results": {"notes": ["The same calculation in plain r²SCAN gives 457.85 eV. Part of that difference is the core's own, and alike in all of the element's crystals."]}, "run_times": {"this_property": ["HSE06 single point (12 atoms, 32 k-points): 10 s on 16 vCPUs (AMD EPYC).", "r²SCAN DFPT permittivity and Born charges with their ground state (12 atoms, 90 k-points, further k-points of its own for the field's response): 7 s on 16 vCPUs (AMD EPYC).", "pydefect, image-charge correction: 1 s on 4 vCPUs (Intel Xeon).", "HSE06 ΔSCF core-level binding energy from a ground state and a spin-polarised core-hole run (48 atoms, 2×2×2 k-mesh): 9.5 min on 16 vCPUs (AMD EPYC).", "r²SCAN single point (12 atoms, 32 k-points): 3 s on 4 vCPUs (AMD EPYC).", "r²SCAN ΔSCF core-level binding energy from a ground state and a spin-polarised core-hole run (48 atoms, 2×2×2 k-mesh): 32 s on 16 vCPUs (AMD EPYC).", "Together these used 2.8 vCPU-hours."]}}